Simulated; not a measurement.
{"formula": "Zn6GaAl5", "space_group": "Cmmm", "property": "orbital make-up of the electronic states", "method": {"name": "r²SCAN, with Löwdin's projections of the states", "program": "our DFT code", "known_error": "In our tests on 61 crystals, our DFT code and VASP agreed within 0.05 eV on a centre and 1 point on a share nine times in ten, but another choice of orbitals often changes a share by 10 to 60% of itself, and typically moves a centre by 0.1 eV, or by 0.3 for an early metal's d and 0.7 for a metal's p."}, "notes": ["Our DFT code projects the states on free atoms' orbitals, made orthogonal by Löwdin's method, and our own script averages over energy, so counts and shares are approximate.", "A shell's centre is the mean energy of the middle 80% of its filled states, over all its element's atoms, and its marks are the means around their 10% and 90% points. Its count includes its share of the bonds, so a formally empty shell has one too.", "In our tests against measurement (in arXiv:1505.05245 and arXiv:2007.11150), r²SCAN put the d states of Zn and Cd 1.6 to 3.2 eV too high.", "Energies are from the Fermi level, and states are counted down to −17 eV. A shell may have gaps between its marks, so its centre is a mean and needn't be a level. Weight in a distant band can pull a mark far out, and the centre too.", "Densities of states are of both spins, and are converged to about 5%, except beside narrow peaks and in dips. Those at the Fermi level are averaged over about 0.1 eV, so beside a steep edge they take in its tail."], "caution": "Some of these results are doubtful; see the notes after them.", "values": {"filled_shells": {"Zn 3d": {"electrons_per_atom": 9.9, "centre_eV": -7.98, "lower_mark_eV": -8.4, "upper_mark_eV": -7.5}, "Ga 4s": {"electrons_per_atom": 1.3, "centre_eV": -6.42, "lower_mark_eV": -10.4, "upper_mark_eV": -1.5}, "Ga 4p": {"electrons_per_atom": 2.7, "centre_eV": -4.36, "lower_mark_eV": -8.8, "upper_mark_eV": -0.9}, "Al 3p": {"electrons_per_atom": 2.7, "centre_eV": -4.5, "lower_mark_eV": -9.0, "upper_mark_eV": -0.9}}, "states_at_the_fermi_level_per_eV_per_atom": 0.29, "mean_states_per_eV_per_atom_in_ranges_from_the_fermi_level": {"−1.5 to 0 eV": 0.3, "−0.3 to 0 eV": 0.29, "0 to 0.3 eV": 0.31, "0 to 1.5 eV": 0.33}, "shares_at_the_fermi_level_percent": {"Al 3p": 40, "Ga 4p": 8, "Ga 4s": 3, "Zn 3d": 2, "the rest": 48}, "states_at_the_fermi_level_per_eV_per_atom_of_its_element": {"Zn 3d": 0.013, "Ga 4s": 0.096, "Ga 4p": 0.27, "Al 3p": 0.28}}, "structure": {"cell": {"a": 3.955, "b": 11.812, "c": 7.903}, "sites": [["Zn", "4k", 0, 0, 0.2542], ["Zn", "8n", 0, 0.332, 0.2518], ["Ga", "2b", 0.5, 0, 0], ["Al", "2c", 0.5, 0, 0.5], ["Al", "4i", 0, 0.1661, 0], ["Al", "4j", 0, 0.1667, 0.5]], "relaxed_in": "r²SCAN", "starting_structure": "a calculated one from the Alexandria database"}, "ground_state": {"method": "r²SCAN", "program": "our DFT code", "energy_above_hull_meV_per_atom": 55, "magnetic_order": "none"}, "notes_on_the_results": {"notes": ["Within 1.5 eV of the Fermi level the density of states, per eV and atom and averaged over about 0.1 eV, is highest (0.36) at +1.30 eV. Within 1.5 eV of the Fermi level it is lowest (0.28) at −0.75 eV.", "The rest of the states lies in shells that aren't named, such as most elements' outer s, or in no orbital, as between the atoms. At the Fermi level it is so large that the named shells are a poor description. Most metals' empty p shells aren't projected on, so their neighbours' counts and shares take in part of that weight.", "The remaining notes are on the crystal's structure and ground state.", "The crystal's relaxation began in space group P-1 with 12 atoms in the primitive cell, and ended within 0.03 Å of the higher symmetry of space group Cmmm."]}, "run_times": {"this_property": ["Our DFT code, r²SCAN single point with density of states (12 atoms, 300 k-points, 1,782-point k-mesh for the density of states): 61 s on 16 vCPUs (AMD EPYC)."]}}